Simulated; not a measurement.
{"formula": "BiSiTe3", "space_group": "P-31m", "property": "spin–orbit splittings at the band edges", "method": {"name": "r²SCAN with spin–orbit coupling", "program": "dft", "known_error": "In our tests on 11 semiconductors with no atom heavier than tellurium, r²SCAN's split-off energies were typically 5% under the measured ones (in Carrier and Wei, arXiv:cond-mat/0403409), while its gaps are usually too narrow, and its spin splittings have had only one test against measurement (Sakano et al., arXiv:1205.3005)."}, "notes": ["The bands, and so the gap, were made self-consistent with spin–orbit coupling, with no atom moved.", "The crystal has an inversion, which with time reversal keeps every level twofold, so no band's spins are split.", "The remaining notes are on the crystal's structure and ground state.", "The ground state's two gaps alone don't show whether spin–orbit coupling has inverted the bands.", "Without spin–orbit coupling, the gap in r²SCAN+rVV10 of a compound of Pb, Bi or Po can be far wider than the real one, as it is in PbTe and Bi₂Te₃.", "With spin–orbit coupling a gap in r²SCAN+rVV10 is usually too narrow, unless the bands are inverted, so it needn't be nearer the real one than the gap without."], "caution": "Some of these results are doubtful; see the notes after them.", "values": {"r²SCAN_gap_without_the_coupling_eV": 0.97, "r²SCAN_gap_with_the_coupling_eV": 0.25, "valence_top_at": "A", "conduction_bottom_at": "A", "valence_spin_splitting_meV": 0, "valence_spin_splitting_coefficient_α_eV_Å": 0, "conduction_spin_splitting_meV": 0, "conduction_spin_splitting_coefficient_α_eV_Å": 0}, "measured": ["Measured on SiBiTe3 (R-3): band gap 0.25 eV (infrared absorption edge)."], "structure": {"cell": {"a": 7.294, "c": 7.307}, "sites": [["Bi", "2c", "1/3", "2/3", 0], ["Si", "2e", 0, 0, 0.1583], ["Te", "6k", 0.3265, 0, 0.2724]], "relaxed_in": "r²SCAN+rVV10", "starting_structure": "a calculated one, made by putting other elements into a structure from the Materials Project or the Crystallography Open Database and relaxing it with the learned potential PET-OMat"}, "ground_state": {"method": "r²SCAN+rVV10", "program": "dft", "energy_above_hull_meV_per_atom": 0, "magnetic_order": "none"}, "notes_on_the_results": {"notes": ["In so narrow a gap the coupling may have inverted the bands, which this calculation doesn't check.", "Without the coupling, neither edge is a threefold level that lies clear of the other bands, so no split-off energy is given."]}, "run_times": {"this_property": ["r²SCAN single point, 2 runs (10 atoms): 8 s (4×4×4 k-mesh) and 8 s (5×5×5 k-mesh) on 4 vCPUs (Intel Xeon).", "r²SCAN single point with band energies, 2 runs (10 atoms, 4×4×4 k-mesh): 8 s (bands at 10 k-points) and 12 s (bands at 34 k-points) on 4 vCPUs.", "r²SCAN+SOC single point with band energies (10 atoms, 4×4×4 k-mesh, with a search for the band edges): 2.3 min on 16 vCPUs (AMD EPYC).", "Together these used 39 vCPU-minutes."]}}